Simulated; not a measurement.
{"formula": "Ce3Au3Bi4", "space_group": "I-43d", "property": "lattice thermal conductivity", "of": {"temperature_K": 600}, "method": {"name": "the phonons' Boltzmann equation with three-phonon, four-phonon and isotope scattering but none by spins, and wave-like tunnelling between branches, on forces from r²SCAN+rVV10", "program": "The DFT code, phono3py 4.13 and FourPhonon 1.3, with our own scripts for the force constants and the isotopes' scattering", "known_error": "In our test of r²SCAN near 300 K on 44 crystals that are bonded in three dimensions, it lay typically 13% above single crystals' measured values and 50% above polycrystals', and one in ten was off by a factor of 2. None of those was a metal or a magnet, or held hydrogen. Our tests used an earlier version of our scripts."}, "notes": ["The crystal is taken as perfectly ordered, and any mixing of its elements on one kind of site, as in a solid solution, would usually lower the conductivity, and greatly if their masses differ widely.", "The conductivity is a mean over directions, for the perfect lattice as it is at 0 K, whether or not that survives to this temperature.", "The strongest bonds set the cubic forces' share, which says little of a loosely held atom.", "The carriers' medians are weighted by the heat that each mode carries, and that of the free path needn't be the product of the other two. These medians follow whichever modes still carry the heat, so more scattering can raise them.", "Branches are counted from the lowest at each wavevector.", "The phonons' mesh has 343 wavevectors, and a listed mode's share of the heat is that of all its equivalent wavevectors together. The modes nearest Γ also stand for the longer waves that the mesh misses, so their shares, and those of the lowest frequencies, depend on the mesh.", "Tunnelling between branches is in the conductivity, and is left out of the shares of the heat and of the medians.", "The heat capacity and the diffusivity too are the vibrations' alone.", "Wavevectors q are in the reciprocal axes of the conventional cell.", "The vibrations are calculated without spin–orbit coupling, which can shift them with such heavy atoms.", "The remaining notes are on the crystal's structure and ground state.", "r²SCAN leaves the 4f electron of trivalent Ce at the Fermi level, which can make an insulator a metal. A partly filled 4f shell has several states in r²SCAN, and a calculation can end in one that is up to 0.1 eV per atom above the lowest.", "The ground state leaves out spin–orbit coupling, which may narrow or close its gap.", "In our tests on intermetallic compounds and pnictides of trivalent Ce, HSE06 narrowed the gap in over a third, and widened it in most others. So the gap in r²SCAN+rVV10 can be too wide as well as too narrow.", "r²SCAN+rVV10 can choose the wrong magnetic order, or give one to a crystal that really has none."], "caution": "Some of these results are doubtful; see the notes after them.", "structure": {"cell": {"a": 10.264}, "sites": [["Ce", "12a", 0.375, 0, 0.25], ["Au", "12b", 0.875, 0, 0.25], ["Bi", "16c", 0.0882, 0.0882, 0.0882]], "relaxed_in": "r²SCAN+rVV10", "starting_structure": "a calculated one from the Materials Project"}, "values": {"conductivity_W_per_m_K": 0.76, "isotopically_pure_conductivity_W_per_m_K": 0.76, "conductivity_in_100_nm_grains_W_per_m_K": 0.58, "frequency_below_which_heat_is_carried_in_100_nm_grains_cm-1": {"50%": 27, "90%": 56}, "percent_of_heat_by_the_lowest_three_branches_in_100_nm_grains": 82, "lattice_thermal_diffusivity_mm2_per_s": 0.5, "isochoric_heat_capacity_MJ_per_m3_K": 1.53, "heat_carriers": {"median_free_path_nm": 26, "median_speed_km_per_s": 1.6, "median_lifetime_ps": 15, "percent_of_heat_capacity_that_carries_half_the_heat": 0.38}, "frequency_below_which_heat_is_carried_cm-1": {"50%": 22, "90%": 45}, "percent_of_heat_by_frequency_cm-1": {"0 to 20": 34, "20 to 30": 35, "30 to 40": 17, "40 to 50": 4, "50 to 60": 4, "60 to 70": 0, "70 to 80": 1, "over 80": 4}, "percent_of_heat_by_branch": {"1": 32, "2": 24, "3": 31, "4": 1, "5": 1, "6": 0, "7 to 60": 11}, "modes_that_carry_the_most_heat": [{"branch": 3, "at": "q = (1/7, 1/7, 0)", "equivalent_wavevectors": 12, "frequency_cm-1": 22, "speed_km_per_s": 3.2, "lifetime_ps": 21, "percent_of_heat": 16.3}, {"branch": 1, "at": "q = (1/7, 1/7, 0)", "equivalent_wavevectors": 12, "frequency_cm-1": 11, "speed_km_per_s": 1.6, "lifetime_ps": 62, "percent_of_heat": 13.2}, {"branch": 2, "at": "q = (1/7, 1/7, 0)", "equivalent_wavevectors": 12, "frequency_cm-1": 12, "speed_km_per_s": 1.8, "lifetime_ps": 38, "percent_of_heat": 9.5}, {"branch": 3, "at": "q = (2/7, 1/7, 1/7)", "equivalent_wavevectors": 24, "frequency_cm-1": 36, "speed_km_per_s": 2.8, "lifetime_ps": 9.2, "percent_of_heat": 8.2}, {"branch": 1, "at": "q = (2/7, 1/7, 1/7)", "equivalent_wavevectors": 24, "frequency_cm-1": 19, "speed_km_per_s": 1.6, "lifetime_ps": 17, "percent_of_heat": 4.8}, {"branch": 3, "at": "q = (2/7, 0, 0)", "equivalent_wavevectors": 6, "frequency_cm-1": 29, "speed_km_per_s": 3.0, "lifetime_ps": 16, "percent_of_heat": 4.6}, {"branch": 2, "at": "q = (2/7, 1/7, 1/7)", "equivalent_wavevectors": 24, "frequency_cm-1": 20, "speed_km_per_s": 1.6, "lifetime_ps": 13, "percent_of_heat": 3.8}, {"branch": 1, "at": "q = (3/7, 2/7, 1/7)", "equivalent_wavevectors": 48, "frequency_cm-1": 28, "speed_km_per_s": 1.3, "lifetime_ps": 9.6, "percent_of_heat": 3.3}], "heat_capacity_weighted_anharmonic_linewidth_percent_of_frequency": 3.7, "cubic_forces_at_classical_thermal_displacements_percent_of_harmonic": 29, "four_phonon_percent_of_heat_carrying_phonons_scattering": 10, "tunnelling_percent_of_conductivity": 18}, "ground_state": {"method": "r²SCAN+rVV10", "program": "dft", "energy_above_hull_meV_per_atom": 0, "magnetic_order": "antiferromagnetic", "kind_of_order_is_decided_in_this_method": false}, "notes_on_the_results": {"notes": ["The force constants were fitted to the forces in 48 randomly displaced supercells, without the long-range forces of Born charges, which couldn't be calculated.", "The isotopes' scattering is by Tamura's formula, with each atom's density of modes from our own sum over 16,666 wavevectors, in place of phono3py's widths.", "The forces are those of the antiferromagnetic state that was calculated, at 0 K. Its spins then have less symmetry than the crystal, so the fit averages the force constants over their domains, and misses the harmonic forces by 2.1%. Heat that the spins carry is left out, and so is their scattering of phonons. That scattering would lower the lattice's part, above all where the spins are disordered. In our test at 300 K, MnF₂, MnO and MnTe, and NiO and Fe₂O₃ with a U, came out at 0.7 to 1.4 times their measured conductivities, but Cr₂O₃ at 3.4 times.", "The conductivity may not be converged, since the mesh of phonons has only 343 wavevectors.", "The conductivity would be 9% higher without four-phonon scattering, and unchanged in the relaxation-time approximation.", "Our own correction for the longest sound waves, which phono3py's mesh samples poorly, gives 17% of the conductivity.", "The grains' walls are taken to scatter every phonon. The conductivity in grains includes 0.14 W/(m K) of tunnelling, which was calculated again with the walls' scattering added to the modes' widths.", "Tunnelling isn't calculated again for the mean values without four-phonon scattering and with one isotope of each element, but is held at 0.14 W/(m K).", "By the fitted force constants, the lowest optical mode at Γ is 43 cm⁻¹, with 63% of its kinetic energy on Au, 20% on Bi and 16% on Ce; and the lowest mode of the waves that double the cell, at N, is 34 cm⁻¹, moving the atoms mostly across the wavevector, with 41% of its kinetic energy on Au, 38% on Bi and 21% on Ce. Under 40 cm⁻¹ the fit can be off by tens of cm⁻¹, and can hide a weak instability. A mode can be low because its atoms are heavy, so these shares needn't show which atom is held most loosely.", "The fitted force constants give no imaginary phonon.", "Its stability wasn't tested further by a spectrum from frozen waves.", "The remaining notes are on the crystal's structure and ground state.", "The magnetic order is undecided, since the lowest states are too close to rank with confidence.", "The gap depends on the order: in r²SCAN+rVV10 and on the same k-points, another state, with a net moment of 1.0 μB per formula unit, has a gap that is 0.05 eV narrower.", "The magnetic order is in doubt, since the runs that ranked the orders may have filled the orbitals differently."]}, "run_times": {"this_property": ["Drawing of randomly displaced supercells: 1 s on 4 vCPUs (AMD EPYC).", "r²SCAN+rVV10 single point, 41 runs (spin-polarised): from 1.9 min (60 atoms, 4 k-points) to 53 min (100 atoms, 9 k-points) on 16 vCPUs (AMD EPYC), summing to 17 h.", "r²SCAN+rVV10 single point, 12 runs (spin-polarised): from 19 min to 40 min (both of those: 100 atoms, 12 k-points) on 32 vCPUs (AMD EPYC), summing to 5.4 h.", "r²SCAN+rVV10 single point, unfinished (100 atoms, 9 k-points, spin-polarised): 5.0 h on 16 vCPUs (AMD EPYC).", "PBEsol+U single point, with its SCF unconverged (20 atoms, 3×3×3 k-mesh, spin-polarised): 10 min on 4 vCPUs (AMD EPYC).", "PBEsol+U single point, 3 runs (20 atoms, spin-polarised): from 2.2 min (80 k-points) to 4.8 min (3×3×3 k-mesh) on 16 vCPUs (AMD EPYC), summing to 10 min.", "PBEsol+U single point, 3 runs (20 atoms, 3×3×3 k-mesh, spin-polarised): from 1.7 min (light settings) to 3.3 min on 4 vCPUs (AMD EPYC), summing to 7.3 min.", "PBEsol+U search for the lowest filling of the orbitals, 2 runs (20 atoms, spin-polarised, light settings): 96 s (4 k-points) and 15 min (2×2×2 k-mesh) on 4 vCPUs (AMD EPYC).", "PBEsol+U relaxation, with its SCF unconverged (20 atoms, 32 k-points, spin-polarised, 2 steps): 6.0 min on 16 vCPUs (AMD EPYC).", "PBEsol+U relaxation (20 atoms, 32 k-points, spin-polarised, 4 steps): 15 min on 16 vCPUs (AMD EPYC).", "PBEsol+U single point with band energies, 3 runs (20 atoms, 80 k-points, spin-polarised): from 2.7 min (bands at 57 k-points) to 4.8 min (bands at 61 k-points) on 16 vCPUs (AMD EPYC), summing to 11 min.", "PBEsol+U DFPT permittivity and Born charges with their ground state, with its SCF unconverged, 2 runs (20 atoms, 80 k-points, spin-polarised): 8.8 to 15 min each on 32 vCPUs (AMD EPYC).", "phono3py and FourPhonon, phonon Boltzmann transport with three-phonon scattering and randomly sampled four-phonon processes, after a fit of force constants to given forces (20 atoms, 343 three-phonon q-points): 1.8 min on 16 vCPUs (Intel Xeon).", "Together these used 551 vCPU-hours."]}}